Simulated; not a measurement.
{"formula": "Sr4Ca3Zn", "space_group": "P4/mmm", "property": "electric field gradients and quadrupole couplings", "method": {"name": "r²SCAN", "program": "dft", "known_error": "In our tests on 74 crystals, 83 quadrupole couplings of various elements lay typically 10% from the measured ones, and within 25% four times in five, though small ones can be far off."}, "caution": "Some of these results are doubtful; see the notes after them.", "structure": {"cell": {"a": 4.022, "c": 21.828}, "sites": [["Sr", "2g", 0, 0, 0.1381], ["Sr", "2g", 0, 0, 0.4153], ["Ca", "1c", 0.5, 0.5, 0], ["Ca", "2h", 0.5, 0.5, 0.276], ["Zn", "1d", 0.5, 0.5, 0.5]], "relaxed_in": "r²SCAN", "starting_structure": "a calculated one from the Alexandria database"}, "values": {"sites": null}, "ground_state": {"method": "r²SCAN", "program": "dft", "energy_above_hull_meV_per_atom": 43, "magnetic_order": "none"}, "notes_on_the_results": {"notes": ["The gradients are for atoms at rest. Vzz is the tensor's principal value of largest size, in 10²¹ V/m², and η its asymmetry. C_Q is the size of eQVzz/h, for ⁶⁷Zn, which has spin 5/2 and Q = +122 mb (Stone, IAEA, INDC(NDS)-0833, 2021). A site's number counts its element's sites in the structure's order. None is given as a value, since a gradient at Zn didn't settle.", "The gradient at Zn didn't settle, since its Vzz of about +0.33 changes by 0.14 on a coarser mesh of k-points.", "Vzz at other sites: Sr1 −1.12, Sr2 +0.82, Ca1 +0.04, Ca2 +0.09.", "At another element's site that isn't called unsure, a coarser mesh of k-points may change the gradient by up to a quarter, or by 0.04 × 10²¹ V/m² where it is small."]}, "run_times": {"this_property": ["r²SCAN single point with electric field gradients (8 atoms, 1,200 k-points): 12 s on 16 vCPUs (AMD EPYC).", "r²SCAN single point with electric field gradients (8 atoms, 484 k-points): 24 s on 4 vCPUs (AMD EPYC).", "Together these used 4.8 vCPU-minutes."]}}